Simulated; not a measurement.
{"formula": "Rb3LaCe2S6", "space_group": "C2/m", "property": "relaxed structure and formation energy", "method": {"name": "r²SCAN+rVV10", "program": "dft", "known_error": "On compounds with a large volume per atom in our tests, it missed measured formation enthalpies by 0.06 eV per atom and volumes by 1.7% on average. Its competing phases and elements may have used any of our builds. Put on one zero, their energies agreed within 0.13 meV per atom in nine of ten, but about one magnetic run in fifty ended in another state."}, "notes": ["A learned potential took the relaxation's first steps, and DFT finished it. No distortion of lower symmetry was looked for, except any that an order of spins or orbitals brings, so the crystal may be unstable against one.", "The hull is built from a list of measured and predicted phases of these elements, in the same method. Most of those were relaxed by a learned potential and then loosely by DFT, which in a few left the potential's cell as it was.", "A label such as Rb1 counts that element's sites, in the structure's order.", "The formation energy is relative to bcc Rb, double hcp La, fcc Ce and orthorhombic S₈.", "Our list of phases has no other structure of this formula, so none was compared.", "r²SCAN leaves the 4f electron of trivalent Ce at the Fermi level, which can make an insulator a metal. A partly filled 4f shell has several states in r²SCAN, and a calculation can end in one that is up to 0.1 eV per atom above the lowest.", "r²SCAN+rVV10 can choose the wrong magnetic order, or give one to a crystal that really has none.", "The moment on Ce is the spin alone, without the orbital moment, which opposes the spin and is usually larger."], "caution": "Some of these results are doubtful; see the notes after them.", "structure": {"cell": {"a": 7.379, "b": 12.782, "c": 7.983, "beta": 107.95}, "sites": [["Rb", "2a", 0, 0, 0], ["Rb", "4g", 0, 0.3335, 0], ["La", "2d", 0, 0.5, 0.5], ["Ce", "4h", 0, 0.1666, 0.5], ["S", "4i", 0.2306, 0, 0.6999], ["S", "8j", 0.2347, 0.3319, 0.6998]], "relaxed_in": "r²SCAN+rVV10", "before_relaxation": {"source": "a calculated one from the Alexandria database", "space_group": "C2/m", "cell": {"a": 7.408, "b": 12.832, "c": 8.065, "beta": 107.83}, "sites": [["Rb", "2a", 0, 0, 0], ["Rb", "4g", 0, 0.3337, 0], ["La", "2d", 0, 0.5, 0.5], ["Ce", "4h", 0, 0.1667, 0.5], ["S", "4i", 0.2283, 0, 0.6963], ["S", "8j", 0.234, 0.3314, 0.6963]]}}, "values": {"formation_energy_eV_per_atom": -2.148, "energy_above_hull_meV_per_atom": 0, "cohesive_energy_eV_per_atom": 4.97, "band_gap_eV": 0.82, "gap_is_direct": false, "least_direct_gap_eV": 0.85, "density_g_per_cm3": 4.02, "volume_Å3_per_atom": 29.85, "magnetic_order": "ferromagnetic", "kind_of_order_is_decided_in_this_method": false, "net_moment_μB_per_formula_unit": 2.0, "dimensions_of_bonding": 3, "is_polar": false, "nearest_neighbours_Å": {"Ce–S": 2.88, "La–S": 2.91, "Rb–S": 3.34}, "neighbours": {"Rb1": "6 S (2 at 3.34 and 4 at 3.36 Å) [RbS₆ octahedron, angles 79 to 101°]", "Rb2": "6 S (2 at 3.34 and 4 at 3.36 Å) [RbS₆ octahedron, angles 79 to 101°]", "La": "6 S at 2.91 Å [LaS₆ octahedron, angles 85 to 95°]", "Ce": "6 S at 2.88 Å [CeS₆ octahedron, angles 85 to 95°]", "S1": "2 Ce at 2.88 Å, 1 La at 2.91 Å and 3 Rb (1 at 3.34 and 2 at 3.36 Å)", "S2": "2 Ce at 2.88 Å, 1 La at 2.91 Å and 3 Rb (1 at 3.34 and 2 at 3.36 Å)"}, "lowest_mixture_of_other_formulas": [{"formula": "RbCeS2", "space_group": "R-3m", "share_of_atoms": 0.667, "formation_energy_eV_per_atom": -2.128, "structure_is_from": "the Materials Project"}, {"formula": "RbLaS2", "space_group": "R-3m", "share_of_atoms": 0.333, "formation_energy_eV_per_atom": -2.191, "structure_is_from": "the Materials Project"}], "energy_above_that_mixture_meV_per_atom": 0}, "notes_on_the_results": {"notes": ["The lowest orders that were compared lie within 1 meV per magnetic atom of each other, so in this method the crystal would order only below about 10 K, if at all, unless other pairs of spins couple more strongly.", "Through its 6 S, La shares edges with 6 Ce. Through its 6 S, Ce shares edges with 3 La and 3 Ce. That count leaves out Rb.", "The magnetic order is undecided, since the lowest states are too close to rank with confidence.", "The gap depends on the order: in r²SCAN+rVV10 and on the same k-points, another state, with opposed spins and no net moment, has a gap that is 0.09 eV wider.", "The band gap is indirect, from Γ to the zone-boundary point k = (0, 1, 0). Both edges of the gap belong to the majority spin. The least direct gap within one spin lies at the zone-boundary point k = (0, 1, 0). Here k is in the reciprocal axes of the conventional cell.", "Beside the open 4f shell of trivalent Ce, the gap in r²SCAN+rVV10 usually opens at the 4f levels, and one of this size was typically a third of HSE06's in our tests."]}, "run_times": {"relaxation_and_ground_state": ["The learned potential PET-MAD, first guess at the structure, which DFT may not use (12 atoms): 15 s on 4 vCPUs (AMD EPYC).", "r²SCAN+rVV10 single point, 2 runs (12 atoms): 16 s (36 k-points, light settings) and 29 s (3×3×3 k-mesh, spin-polarised) on 4 vCPUs (Intel Xeon).", "r²SCAN+rVV10 single point, 8 runs (spin-polarised): from 8 s (24 atoms, 18 k-points, light settings) to 22 s (24 atoms, 20 k-points, light settings) on 16 vCPUs, summing to 1.8 min.", "r²SCAN+rVV10 relaxation (12 atoms, 4×4×4 k-mesh, spin-polarised, 5 steps): 2.5 min on 16 vCPUs (Intel Xeon).", "r²SCAN+rVV10 single point, 5 runs (spin-polarised): from 17 s (24 atoms, 20 k-points, light settings) to 2.1 min (12 atoms, 108 k-points) on 16 vCPUs, summing to 5.0 min.", "r²SCAN+rVV10 single point, 4 runs (12 atoms, spin-polarised, light settings): from 89 s to 1.9 min (both of those: 36 k-points) on 4 vCPUs (Intel Xeon), summing to 6.6 min.", "r²SCAN+rVV10 single point with band energies, 2 runs (12 atoms, 108 k-points, spin-polarised): 1.7 min (bands at 42 k-points) and 1.7 min (bands at 112 k-points) on 16 vCPUs (Intel Xeon).", "Together these used 3.9 vCPU-hours."]}}